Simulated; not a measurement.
{"formula": "ZnIn2SnSb4", "space_group": "I-42m", "property": "piezoelectric response", "method": {"name": "r²SCAN+rVV10, from the Berry phases and stresses of strained cells, the Born charges and the vibrations at Γ, at 0 K, with the response to a field in r²SCAN", "program": "dft", "known_error": "In our tests of r²SCAN on three crystals like wurtzite, d₃₃ was 2 to 20% from the measured one, and a soft crystal's coefficients, or those whose electrons' and atoms' parts largely cancel, can be much further off."}, "notes": ["The values leave out spin–orbit coupling.", "The remaining notes are on the crystal's structure and ground state.", "With spin–orbit coupling a gap in r²SCAN+rVV10 is usually too narrow, so it needn't be nearer the real one than the gap without."], "caution": "Some of these results are doubtful; see the notes after them.", "values": {"largest_longitudinal_e_C_per_m2": null, "largest_longitudinal_d_pC_per_N": null, "largest_shear_d_pC_per_N": null, "size_of_hydrostatic_d_pC_per_N": null, "largest_longitudinal_g_mV_m_per_N": null, "largest_thickness_coupling_k2_percent": null, "largest_shear_thickness_coupling_k2_percent": null, "largest_clamped_film_e31f_C_per_m2": null, "largest_harvesting_figure_GPa": null, "e_C_per_m2": null, "d_pC_per_N": null}, "structure": {"cell": {"a": 6.397, "c": 12.845}, "sites": [["Zn", "2a", 0, 0, 0], ["In", "4d", 0, 0.5, 0.25], ["Sn", "2b", 0, 0, 0.5], ["Sb", "8i", 0.2374, 0.2374, 0.1201]], "relaxed_in": "r²SCAN+rVV10", "starting_structure": "a calculated one, made by putting other elements into a structure from the Materials Project or the Crystallography Open Database and relaxing it with the learned potential PET-OMat"}, "ground_state": {"method": "r²SCAN+rVV10", "program": "dft", "energy_above_hull_meV_per_atom": 5, "magnetic_order": "none"}, "notes_on_the_results": {"notes": ["No reliable coefficients were found. A strained cell's Berry phase couldn't be found, as happens where a gap nearly closes.", "Its numbers would have been too unsure to count in any case. In r²SCAN+rVV10 the least direct gap is only 0.11 eV, which is too small for us to rely on the response to a field.", "The remaining notes are on the crystal's structure and ground state.", "In r²SCAN+rVV10, a gap as narrow as this crystal's is often half the real one, or less."]}, "run_times": {"this_property": ["r²SCAN+rVV10 finite-difference Γ-point phonons with their ground state (8 atoms, 147 k-points): 2.3 min on 16 vCPUs (AMD EPYC).", "r²SCAN DFPT permittivity and Born charges with their ground state (8 atoms, 147 k-points, 2,240-point k-mesh for the field's response in a reduced basis): 8.4 min on 16 vCPUs (AMD EPYC).", "r²SCAN+rVV10 single point with Berry-phase polarisation (8 atoms, 7×7×7 k-mesh): 95 s on 4 vCPUs (AMD EPYC).", "r²SCAN+rVV10 single point with Berry-phase polarisation (8 atoms, 7×7×7 k-mesh): 81 s on 16 vCPUs (AMD EPYC).", "r²SCAN+rVV10 single point with Berry-phase polarisation, stopped by an error, 3 runs (8 atoms, 7×7×7 k-mesh): 53 s to 2.6 min each on 16 vCPUs, summing to 4.6 min.", "Together these used 4.5 vCPU-hours."]}}